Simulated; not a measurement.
{"formula": "TlIn2NpCl6", "space_group": "C2/m", "property": "magnetic ground state among collinear orders", "method": {"name": "r²SCAN+rVV10", "program": "dft", "known_error": "On compounds of Ce, Yb and the actinides in our tests, it told rightly whether a magnet has a net moment or is an antiferromagnet in 29 of 41, and gave moments to 30 of 43 that have no magnetic order."}, "notes": ["The moments are spins alone, and a site's is that within a sphere whose radius is about 0.4 of its atom's shortest bond.", "The values with spin–orbit coupling rest on a further run, with no atom moved and the spins started along c. All the others leave it out. A small change in an actinide's spin doesn't show that the coupling matters little.", "A partly filled 5f shell has several states in r²SCAN, and a calculation can end in one that is up to 0.1 eV per atom above the lowest, with another gap and another ranking of the magnetic orders.", "The moments on neptunium are the spins alone, without the orbital moment, which opposes the spin and is usually as large or larger. The real moments on neptunium, and their order, may be quite different, or they may vanish.", "The fillings of the 5f orbitals in these states weren't compared, so some of the difference between them may not be a coupling of the spins.", "r²SCAN puts the filled 5f levels of neptunium too high and the empty ones too low, so the real gap may be much wider than r²SCAN's, as it was by 1.5 to 2 eV in our tests of three dioxides.", "With spin–orbit coupling a gap in r²SCAN+rVV10 is usually too narrow, so it needn't be nearer the real one than the gap without."], "caution": "Some of these results are doubtful; see the notes after them.", "values": {"magnetic_order": "antiferromagnetic", "kind_of_order_is_decided_in_this_method": true, "net_moment_μB_per_formula_unit": 0.0, "site_moments_μB": {"Np": [3.67, -3.67]}, "with_spin_orbit": {"sizes_of_spin_moments_μB": {"Np": 3.53}}, "without_it_on_the_same_k_points": {"sizes_of_spin_moments_μB": {"Np": 3.67}}, "list_of_orders": [{"order": "the ground state's order (spins opposed in none of the Np–Np pairs at 7.27 Å, none at 7.45 Å and all at 8.03 Å)", "energy_meV_per_magnetic_atom": -8.5}, {"order": "spins opposed in half of the Np–Np pairs at 7.27 Å, none at 7.45 Å and none at 8.03 Å", "energy_meV_per_magnetic_atom": -7.9}, {"order": "spins opposed in all of the Np–Np pairs at 7.27 Å, none at 7.45 Å and none at 8.03 Å", "energy_meV_per_magnetic_atom": -7.1}, {"order": "spins opposed in half of the Np–Np pairs at 7.27 Å, all at 7.45 Å and none at 8.03 Å", "energy_meV_per_magnetic_atom": -6.7}, {"order": "parallel spins", "energy_meV_per_magnetic_atom": 0}]}, "structure": {"cell": {"a": 12.778, "b": 7.359, "c": 8.095, "beta": 119.65}, "sites": [["Tl", "2a", 0, 0, 0], ["In", "4i", 0.2378, 0, 0.7081], ["Np", "2d", 0, 0.5, 0.5], ["Cl", "4i", 0.2848, 0, 0.1716], ["Cl", "8j", 0.0916, 0.2494, 0.3558]], "relaxed_in": "r²SCAN+rVV10", "starting_structure": "a calculated one from the Alexandria database"}, "ground_state": {"method": "r²SCAN+rVV10", "program": "dft", "energy_above_hull_meV_per_atom": 94}, "notes_on_the_results": {"notes": ["By their coarse meshes of k-points, the list's energies can be several meV off.", "Spins are parallel out to 7.37 Å, and opposed in all of the Np–Np pairs at 8.10 Å and in all at 8.29 Å. The spins form alternating (001) layers, 7.0 Å apart. With its spins parallel, the net moment is 4.00 μB per formula unit, which counts the spin outside the spheres too.", "This is the lowest state found from eight collinear starts. The list's distances and energies, per Np, are from rougher runs with fewer k-points, on the structure relaxed from parallel spins. With the two compared states relaxed and with the full k-points, this state lies 23 meV per Np below parallel spins. The list leaves out further states, from −6.5 up.", "This order ends lower than in the list, after a relaxation that strains the crystal by up to 2.6% and shifts atoms by up to 0.09 Å."]}}